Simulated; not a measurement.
{"formula": "Cs2CeNp3O12", "space_group": "R-3m", "property": "Bader charges", "method": {"name": "r²SCAN+U (U = 1 eV on Ce and 1 eV on Np), with Bader's analysis of the density", "program": "our DFT code", "known_error": "In our tests on over 100 crystals, our DFT code's and VASP's mean charges of an element differed by 0.01 e in the median, and by about 0.3 e at most, in perchlorates, where our DFT code's match a calculation with all the electrons."}, "notes": ["A Bader charge is not an oxidation state: in a salt it's usually smaller, and in an alloy it also counts how the atoms share the space.", "Our own script averages the atoms' charges, and gives any maximum of the density on a bond between two like atoms of a non-metal or metalloid to those atoms.", "The values leave out spin–orbit coupling.", "The remaining notes are on the crystal's structure and ground state.", "The ground state's moments on neptunium are the spins alone, without the orbital moments that spin–orbit coupling brings. The real moments on neptunium, and their order, may be quite different, or they may vanish.", "In our tests on UO₂, CeO₂ and CeF₃, the gap in r²SCAN+U was about 1 to 3 eV too narrow (against the measured gaps in Chen and Kaltsoyannis, J. Phys. Chem. C 126, 11426, 2022; Lukens et al., Chemical Science, 2023; and Itoh et al., Journal of Luminescence, 2009).", "With spin–orbit coupling a gap in r²SCAN+U is usually too narrow, so it needn't be nearer the real one than the gap without.", "r²SCAN+U can choose the wrong magnetic order, or give one to a crystal that really has none."], "caution": "The crystal's structure or ground state is in some doubt; see the notes after the results.", "structure": {"cell": {"a": 7.929, "c": 19.057}, "sites": [["Cs", "6c", 0, 0, 0.3799], ["Ce", "3a", 0, 0, 0], ["Np", "9d", 0.5, 0, 0.5], ["O", "18h", 0.1269, 0.8731, 0.1843], ["O", "18h", 0.136, 0.864, 0.935]], "relaxed_in": "r²SCAN+U (U = 1 eV on Ce and 1 eV on Np)", "starting_structure": "a calculated one from the Alexandria database"}, "values": {"mean_charges_e": {"Cs": 0.93, "Ce": 2.46, "Np": 2.87, "O": -1.08}, "mean_basin_volumes_Å3": {"Cs": 41.3, "Ce": 15.9, "Np": 14.1, "O": 16.9}}, "ground_state": {"method": "r²SCAN+U", "program": "our DFT code", "energy_above_hull_meV_per_atom": 10, "magnetic_order": "ferrimagnetic", "kind_of_order_is_decided_in_this_method": false}, "notes_on_the_results": {"notes": ["The remaining notes are on the crystal's structure and ground state.", "The magnetic order is undecided, since the lowest states are too close to rank with confidence."]}, "run_times": {"this_property": ["Our DFT code, r²SCAN+U single point with Bader charges (18 atoms, 128 k-points, spin-polarised): 79 s on 16 vCPUs (Intel Xeon)."]}}